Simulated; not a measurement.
{"formula": "GaAlN2", "space_group": "P-4m2", "property": "point defect", "of": {"defect": "interstitial H"}, "method": {"name": "r²SCAN supercell at one k-point, searched from several starting structures in PBEsol, corrected for its size, and set against HSE06's band edges", "program": "VASP 6.6.1, with our DFT code for the band edges and the permittivity, and pydefect 0.10.1 for the correction", "known_error": "Hydrogen's levels were 0.07 eV from measured ones on average in eight semiconductors, though in wide gaps it came out deep where a shallow state is also seen; formation energies were 0.5 eV off for Schottky and Frenkel pairs, nearly all in halides, and a like calculation of neutral oxygen vacancies was 0.8 eV off."}, "notes": ["Charges from +1 to −1 were calculated, in a supercell of 72 atoms whose images lie 9.9 Å apart. There, at one mean-value k-point, away from Γ, VASP relaxed ten defect structures with PBEsol, and then, with r²SCAN, the best at each charge that the defect held. A relaxation stops, often at its first step in the second functional, once it is predicted to gain under 4 meV more in the first or 8 meV in the second, and that gain is counted. One that runs out of steps may have up to 50 meV left. The size correction (after Kumagai and Oba) uses a static permittivity of 8.8 to 8.9 by axis.", "Only its likeliest places were calculated, so a lower one may have been missed. Only the nearest neighbours are listed, so longer bonds may be left out. HSE06 often makes so wide a gap too narrow, by a few tenths of an eV or, in the widest, by over 2 eV, so levels may lie further from one edge or both than is given, and one just inside the true gap may be missed. The edges' error also passes into the formation energies of charged states, and of those with a shallow or localised carrier.", "The remaining notes are on the crystal's structure and ground state.", "The gap in r²SCAN is typically 20 to 30% too narrow, by our tests."], "caution": "Some of these results are doubtful; see the notes after them.", "structure": {"cell": {"a": 3.139, "c": 4.423}, "sites": [["Ga", "1a", 0, 0, 0], ["Al", "1c", 0.5, 0.5, 0.5], ["N", "2g", 0, 0.5, 0.2609]], "relaxed_in": "r²SCAN", "starting_structure": "a calculated one from the Open Quantum Materials Database"}, "values": {"host_band_gap_eV": 4.17, "stable_charges": [1, -1], "transition_levels": [{"charges": "+1/-1", "above_valence_band_eV": 2.89, "below_conduction_band_eV": 1.28}], "formation_energy_with_fermi_level_at_valence_band_top_eV": {"+1": -0.08, "-1": 5.7}, "formation_energy_with_fermi_level_in_mid_gap_eV": 2.0, "growth_for_these_energies": {"favours_the_defect": "most", "chemical_potentials_from_elements_at_0_K_eV": {"H": -0.71}, "in_equilibrium_with": ["H₂ gas at 1000 K and 1 bar"]}}, "ground_state": {"method": "r²SCAN", "program": "our DFT code", "energy_above_hull_meV_per_atom": 16, "magnetic_order": "none"}, "notes_on_the_results": {"notes": ["Aligned by the mean electrostatic potential, HSE06's valence-band top lies 0.62 eV below r²SCAN's, and its conduction-band bottom 0.18 eV above r²SCAN's, whose gap is 3.37 eV with the supercell's settings. Unless it is said below, a deep level stays put while those edges move, so its depth changes by that edge's shift.", "The level (+1/−1) takes more than one electron at once (negative U), and there the charge 0 lies 0.72 eV higher with its electron self-trapped (and its self-interaction taken out).", "At a charge of +1, it has 1 N at 1.05 Å. At a charge of −1, it has 2 Al at 1.79 Å and 2 Ga at 1.86 Å.", "These further numbers aren't settled. The distortion that traps the electron costs 1.14 eV, so that its light would peak at 2.47 eV.", "With the Fermi level at the valence-band top, the formation energy is 3.53 eV at a charge of 0. By these runs that charge is never stable.", "H₂ is taken as no richer than at 1000 K and 1 bar, and all else is at 0 K. With the Fermi level less than 0.08 eV above the valence-band top its energy is below zero, so it would form until it had pushed the Fermi level back.", "The remaining notes are on the crystal's structure and ground state.", "Another structure of this formula, one from the Materials Project in space group P3m1, lies 8 meV per atom below the crystal."]}, "run_times": {"this_property": ["Our DFT code, r²SCAN single point (4 atoms, 192 k-points): 4 s on 4 vCPUs (Intel Xeon).", "Our DFT code, HSE06 single point with band energies (4 atoms, 108 k-points, bands at 1 k-point): 6 s on 16 vCPUs (Intel Xeon).", "Our DFT code, r²SCAN single point with band energies (4 atoms, 567 k-points, bands at 4 k-points): 5 s on 4 vCPUs (Intel Xeon).", "Our DFT code, r²SCAN DFPT Γ-point phonons, permittivity and Born charges with their ground state (4 atoms, 192 k-points, further k-points of its own for the field's response): 11 s on 4 vCPUs (AMD EPYC).", "pydefect, finite-size charge corrections, 13 runs: 2 to 3 s each on 4 vCPUs (AMD EPYC), summing to 27 s.", "Its runs, timed or not, include those on the perfect crystal, and any on an element, but not those behind its hull of competing phases."]}}